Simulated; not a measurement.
{"formula": "Y3ScO6", "space_group": "Cmc2_1", "property": "elastic stiffness", "method": {"name": "r²SCAN, from the stresses under strains of about 1% with the atoms relaxed, at 0 K", "program": "dft", "known_error": "In our tests of r²SCAN on semiconductors and insulators without moments, the bulk modulus was typically 6% from the measured one (167 crystals), and the shear modulus 4%, mostly too high (57)."}, "notes": ["The constants are the independent ones, in Voigt's notation, with x along a and y in the plane of a and b.", "The first three moduli are a polycrystal's, as Hill's means of Reuss's and Voigt's bounds, and they give the sound speeds and the Debye temperature. The hydrostatic bulk modulus is a single crystal's, in the limit of zero pressure. The minimum conductivity is Cahill's estimate of what vibrations alone would carry in the same solid fully disordered, at high temperature, and isn't the crystal's.", "An elastically stable crystal can still have unstable vibrations.", "The remaining notes are on the crystal's structure and ground state.", "The gap in r²SCAN is typically 20 to 30% too narrow, by our tests."], "caution": "The crystal's structure or ground state is in some doubt; see the notes after the results.", "structure": {"cell": {"a": 8.909, "b": 10.938, "c": 5.533}, "sites": [["Y", "4a", 0, 0.1028, 0], ["Y", "8b", 0.1998, 0.3874, 0.053], ["Sc", "4a", 0, 0.3388, 0.57], ["O", "4a", 0, 0.2775, 0.2254], ["O", "4a", 0, 0.4825, 0.8346], ["O", "8b", 0.1557, 0.2477, 0.7494], ["O", "8b", 0.1608, 0.0147, 0.2743]], "relaxed_in": "r²SCAN", "starting_structure": "a calculated one from the Alexandria database"}, "values": {"bulk_modulus_GPa": 148, "shear_modulus_GPa": 63.9, "young_modulus_GPa": 168, "poisson_ratio": 0.31, "elastically_stable": true, "elastic_constants_GPa": {"C11": 245, "C12": 90.6, "C13": 79.0, "C22": 276, "C23": 70.0, "C33": 334, "C44": 55.3, "C55": 57.1, "C66": 32.6}, "density_g_per_cm3": 5.02, "hydrostatic_bulk_modulus_GPa": 147, "bulk_modulus_bounds_GPa": [147, 148], "shear_modulus_bounds_GPa": [57.8, 70.0], "universal_anisotropy_index": 1.1, "bulk_over_shear_modulus": 2.31, "young_moduli_along_x_y_z_GPa": [205, 237, 302], "linear_compressibilities_along_x_y_z_per_TPa": [2.63, 2.28, 1.89], "longitudinal_sound_speed_km_per_s": 6.81, "transverse_sound_speed_km_per_s": 3.57, "mean_sound_speed_km_per_s": 3.99, "debye_temperature_K": 499, "minimum_lattice_thermal_conductivity_W_per_m_K": 1.4}, "ground_state": {"method": "r²SCAN", "program": "dft", "energy_above_hull_meV_per_atom": 66, "magnetic_order": "none"}, "notes_on_the_results": {"notes": ["The remaining notes are on the crystal's structure and ground state.", "The crystal lies 66 meV per atom above another structure of this formula, one built by analogy with a form of Ho₃ScO₆, in space group R-3."]}, "run_times": {"this_property": ["r²SCAN relaxation in a fixed cell for the elastic constants, 7 runs (20 atoms, 64 k-points): from 8 s (1 step) to 25 s (5 steps) on 16 vCPUs (AMD EPYC), summing to 2.2 min."]}}